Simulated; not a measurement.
{"formula": "BaSr2(PO4)2", "space_group": "R-3m", "property": "effective masses", "method": {"name": "r²SCAN without spin–orbit coupling or phonons, as the bare bands' conductivity masses, averaged over each edge's carriers at 300 K", "program": "The DFT code and BoltzTraP2 26.3.1", "known_error": "We have no test on bands as narrow as its holes', whose masses depend strongly on the functional, and whose real carriers often hop as small polarons, while in our tests the electrons' masses of 12 semiconductors were 8% off HSE06's."}, "notes": ["A carrier's mass is the harmonic mean over directions.", "The distance to the next band is the least at one k-point, among the states within 0.1 eV of the edge.", "Coordinates of k are in the reciprocal axes of the conventional cell.", "The remaining notes are on the crystal's structure and ground state.", "The gap in r²SCAN is typically 20 to 30% too narrow, by our tests."], "structure": {"cell": {"a": 5.448, "c": 20.258}, "sites": [["Ba", "3a", 0, 0, 0], ["Sr", "6c", 0, 0, 0.208], ["P", "6c", 0, 0, 0.4101], ["O", "6c", 0, 0, 0.3341], ["O", "18h", 0.1541, 0.8459, 0.5636]], "relaxed_in": "r²SCAN", "starting_structure": "a calculated one from the Materials Project"}, "values": {"electron_mass_mₑ": 1.2, "electron_masses_by_direction_mₑ": {"in the ab plane": 1.5, "along c": 0.89}, "electron_density_of_states_mass_mₑ": 2.2, "effective_density_of_conduction_states_at_300_K_per_cm3": 8e+19, "conduction_bottom_at": "Γ", "distance_to_the_next_conduction_band_eV": 0.0, "hole_mass_mₑ": 4.5, "hole_masses_by_direction_mₑ": {"in the ab plane": 6.2, "along c": 2.9}, "hole_density_of_states_mass_mₑ": 8.4, "effective_density_of_valence_states_at_300_K_per_cm3": 6.1e+20, "valence_top_at": "zone-boundary point k = (0, 0, 1.5)", "distance_to_the_next_valence_band_eV": 0.0}, "ground_state": {"method": "r²SCAN", "program": "dft", "energy_above_hull_meV_per_atom": 13, "magnetic_order": "none"}, "notes_on_the_results": {"notes": ["Two bands meet at the valence top."]}, "run_times": {"this_property": ["r²SCAN single point with band energies, 2 runs (13 atoms, 108 k-points): 13 s (bands at 18 k-points) and 15 s (bands at 40 k-points) on 4 vCPUs (AMD EPYC).", "r²SCAN single point with band energies, 4 runs (13 atoms, 108 k-points): from 7 s to 17 s (both of those: bands at 320 k-points) on 16 vCPUs (AMD EPYC), summing to 45 s.", "BoltzTraP2, band interpolation and Boltzmann transport (13 atoms, 9 bands, 518 irreducible k-points): 27 s on 4 vCPUs (AMD EPYC).", "Together these used 16 vCPU-minutes."]}}